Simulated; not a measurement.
{"series": "Selective deposition: Ru(acac)₃ [tris(acetylacetonato)ruthenium] on a layer of aniline on each surface", "what_changes": "the surface", "about": "These values are gathered from the members' own records, and the series may have further members that aren't given here. A pair of members is compared in the methods that have both. The methods disagree on it if two put it in opposite orders, each by more than any stated margin, and it's otherwise too close to tell if one is within that margin. Signs are counted likewise. A percentage is null where the mean size is within the margin. Agreement between methods doesn't show that they're right.", "quantities": [{"quantity": "the whole precursor's adsorption energy on the full layer, in eV", "methods_and_checks": ["Plane-wave PAW DFT on slabs in the DFT code. Learned potentials proposed the structures, r²SCAN+rVV10 converged them, and any other method is a single point on those. Energies have no zero-point terms. Each member has the fastest of its searched reactions, by transition-state theory at 250 °C and 10 Pa, so the sort can change along the series. A product can fall back until its by-product leaves, or until a further step uses it up, which is assumed to take a second. An H atom that splits off an arriving molecule on a metal is assumed not to return. The layer is one packing in a small periodic cell, on an ideal slab, and a missing molecule repeats in every cell. A real layer has a range of gaps, and boundaries and dirt, and can spread aside to make room. A co-reactant can also change it, as by hydrolysing a silane's remaining ligands. So these numbers don't say whether a real film grows. No barrier in a layer has been checked against a measurement. Forty cases on layers were searched again, from another seed and with twice the effort. In r²SCAN+rVV10, 76 bound states moved by 0.06 eV on average (5% of the binding), and three were lower by 0.2 to 0.9 eV. 126 reactions' tops moved by 0.15 eV (13% of their mean distance from the gas's level): 12 were lower by 0.2 to 1.3 eV, and 14 higher by 0.2 to 1.0. So the fastest rate at 250 °C moved over a hundredfold on 17 of 75 faces. Both searches share their potentials and their rules for sites, and can miss the same path. These are calculated steps on ideal slabs, and no forecast of whether or where a film grows, even where the methods agree. A rule that we built on such steps called 22 of 50 published cases of selective deposition rightly (44%), where always saying “no selectivity” gets 25."], "members": [{"member": "bare Ru(0001)", "note": "It binds more strongly beyond a barrier to its entry.", "r²SCAN+rVV10": -1.06, "rev-vdW-DF2": -0.88, "optB88-vdW": -1.26}]}, {"quantity": "the energy of the fastest reaction's top on the full layer, from the reactants, in eV"}, {"quantity": "the whole precursor's adsorption energy on the layer with one molecule missing, in eV", "methods_and_checks": ["Plane-wave PAW DFT on slabs in the DFT code. Learned potentials proposed the structures, r²SCAN+rVV10 converged them, and any other method is a single point on those. Energies have no zero-point terms. Each member has the fastest of its searched reactions, by transition-state theory at 250 °C and 10 Pa, so the sort can change along the series. A product can fall back until its by-product leaves, or until a further step uses it up, which is assumed to take a second. An H atom that splits off an arriving molecule on a metal is assumed not to return. The layer is one packing in a small periodic cell, on an ideal slab, and a missing molecule repeats in every cell. A real layer has a range of gaps, and boundaries and dirt, and can spread aside to make room. A co-reactant can also change it, as by hydrolysing a silane's remaining ligands. So these numbers don't say whether a real film grows. No barrier in a layer has been checked against a measurement. Forty cases on layers were searched again, from another seed and with twice the effort. In r²SCAN+rVV10, 76 bound states moved by 0.06 eV on average (5% of the binding), and three were lower by 0.2 to 0.9 eV. 126 reactions' tops moved by 0.15 eV (13% of their mean distance from the gas's level): 12 were lower by 0.2 to 1.3 eV, and 14 higher by 0.2 to 1.0. So the fastest rate at 250 °C moved over a hundredfold on 17 of 75 faces. Both searches share their potentials and their rules for sites, and can miss the same path. These are calculated steps on ideal slabs, and no forecast of whether or where a film grows, even where the methods agree. A rule that we built on such steps called 22 of 50 published cases of selective deposition rightly (44%), where always saying “no selectivity” gets 25."], "members": [{"member": "bare Ru(0001)", "r²SCAN+rVV10": -3.16, "rev-vdW-DF2": -2.55, "optB88-vdW": -2.72}]}, {"quantity": "the energy of the fastest reaction's top on the layer with one molecule missing, from the reactants, in eV"}]}